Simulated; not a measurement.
{"formula": "Ta3S2", "space_group": "I4/mmm", "property": "relaxed structure and formation energy", "method": {"name": "r²SCAN+rVV10", "program": "dft", "known_error": "On layered crystals in our tests, it missed measured formation enthalpies by 0.08 eV per atom and volumes by 1.9% on average. Its competing phases and elements may have used any of our builds. Put on one zero, their energies agreed within 0.13 meV per atom in nine of ten, but about one magnetic run in fifty ended in another state."}, "notes": ["The values with spin–orbit coupling rest on a further run, with no atom moved. All the others leave it out.", "The hull is built from a list of measured and predicted phases of these elements, in the same method. Most of those were relaxed by a learned potential and then loosely by DFT, which in a few left the potential's cell as it was.", "In our tests the cohesive energies of 22 transition metals missed by 0.4 eV per atom on average, and a compound carries its elements' errors in proportion.", "The states at the Fermi level are averaged over about 0.1 eV.", "A label such as Ta1 counts that element's sites, in the structure's order.", "The formation energy is relative to bcc Ta and orthorhombic S₈."], "values": {"formation_energy_eV_per_atom": -0.75, "energy_above_hull_meV_per_atom": 140, "cohesive_energy_eV_per_atom": 6.98, "band_gap_eV": 0.0, "states_at_fermi_level_per_eV_per_atom": 0.36, "unenhanced_sommerfeld_coefficient_mJ_per_K2_per_mol_of_atoms": 0.84, "density_g_per_cm3": 11.64, "volume_Å3_per_atom": 17.31, "magnetic_order": "none", "formation_energy_with_spin_orbit_eV_per_atom": -0.752, "band_gap_with_spin_orbit_eV": 0.0, "states_at_fermi_level_with_spin_orbit_per_eV_per_atom": 0.43, "dimensions_of_bonding": 2, "is_polar": false, "nearest_neighbours_Å": {"Ta–S": 2.56}, "neighbours": {"Ta1": "2 S at 2.65 Å and 12 Ta (8 at 2.84 and 4 at 3.31 Å)", "Ta2": "4 S at 2.56 Å and 9 Ta (4 at 2.84, 1 at 3.24 and 4 at 3.31 Å)", "S": "5 Ta (4 at 2.56 and 1 at 2.65 Å)"}, "lowest_mixture_of_other_formulas": [{"formula": "Ta2S", "space_group": "Pbcm", "share_of_atoms": 0.75, "formation_energy_eV_per_atom": -0.724, "structure_is_from": "the Materials Project"}, {"formula": "Ta2S3", "space_group": "P6_322", "share_of_atoms": 0.25, "formation_energy_eV_per_atom": -1.235, "structure_is_by_analogy": true}], "energy_above_that_mixture_meV_per_atom": 102}, "measured": ["Measured on Ta3S2 (Aem2): volume 18.05 Å³/atom (diffraction)."], "structure": {"cell": {"a": 3.309, "c": 15.81}, "sites": [["Ta", "2a", 0, 0, 0], ["Ta", "4e", 0, 0, 0.3977], ["S", "4e", 0, 0, 0.1677]], "relaxed_in": "r²SCAN+rVV10", "before_relaxation": {"source": "a guess, made by putting other elements into a known structure and scaling its cell", "space_group": "I4/mmm", "cell": {"a": 3.283, "c": 17.872}, "sites": [["Ta", "2a", 0, 0, 0], ["Ta", "4e", 0, 0, 0.4213], ["S", "4e", 0, 0, 0.1594]]}}, "notes_on_the_results": {"notes": ["DFT reaches this structure both by itself and after a learned potential has taken the relaxation's first steps. No distortion of lower symmetry was looked for, except any that an order of spins or orbitals brings, so the crystal may be unstable against one.", "Through its 2 S, Ta1 shares corners with 8 Ta (Ta–S–Ta 66°). Through its 4 S, Ta2 shares edges with 4 Ta, and corners with 8 Ta (Ta–S–Ta 66 to 132°).", "The strongest bonds, judged by their lengths, form layers, and the shortest contact between those is S–S at 3.50 Å.", "The crystal lies 140 meV per atom above another structure of this formula, a measured one (COD 4344349) in space group Aem2. That structure has a formation energy of −0.890 eV per atom and 18.1 Å³ per atom, and is listed with 20 atoms in its primitive cell. On its own mesh of k-points, that structure's gap is zero in r²SCAN+rVV10.", "No lower state came from starting with parallel spins."]}, "run_times": {"relaxation_and_ground_state": ["The learned potential PET-MAD, first guess at the structure, which DFT may not use (5 atoms): 13 s on 4 vCPUs (AMD EPYC).", "r²SCAN+rVV10 single point, 5 runs (5 atoms): from 5 s (100 k-points, spin-polarised) to 9 s (512 k-points, spin-polarised, light settings) on 4 vCPUs (AMD EPYC), summing to 34 s.", "r²SCAN+rVV10 relaxation, 3 runs (5 atoms): from 9 s (144 k-points, 8 steps) to 18 s (512 k-points, 10 steps) on 4 vCPUs (AMD EPYC), summing to 36 s.", "r²SCAN+rVV10 relaxation (5 atoms, 1,125 k-points, 7 steps): 7 s on 16 vCPUs (AMD EPYC).", "r²SCAN+rVV10 single point with band energies (5 atoms, 576 k-points, bands at 223 k-points): 11 s on 4 vCPUs (AMD EPYC).", "r²SCAN+rVV10 single point with density of states (5 atoms, 243 k-points, 1,944-point k-mesh for the density of states): 10 s on 4 vCPUs (AMD EPYC).", "r²SCAN+rVV10+SOC single point with density of states (5 atoms, 243 k-points, 1,944-point k-mesh for the density of states): 8 s on 16 vCPUs (AMD EPYC).", "Together these used 11 vCPU-minutes."]}}